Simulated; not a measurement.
{"formula": "RbBiMnCl6", "space_group": "P-31c", "property": "refractive index and optical absorption", "method": {"name": "r²SCAN+U+rVV10 by independent particles, moved to HSE06's gap, without excitons, local fields, phonons or spin–orbit coupling", "program": "dft", "known_error": "We have no test on magnets, and in our tests on 54 other crystals with direct gaps over 1.2 eV, it missed the refractive index measured below the gap by 3% on average."}, "notes": ["In a magnet one shift for all transitions is crude, and those within an ion's own shell, which colour many such crystals, are missing. If p, d or f levels of Bi form a band edge, spin–orbit coupling mixes them, which can shrink the spread between polarisations.", "Spin–orbit coupling, which is left out, narrows the band gap by an estimated 1.02 eV, and may move the onsets by as much.", "The onsets share the error of HSE06's gap. In our tests on 44 magnetic insulators of 3d metals, HSE06 missed the measured gap, mostly an edge of absorption, by 0.7 eV on average, and was usually too wide.", "The remaining notes are on the crystal's structure and ground state.", "In our tests on five chlorides and bromides, the gap in r²SCAN with a U was up to 1.5 eV too narrow.", "With spin–orbit coupling a gap in r²SCAN+U+rVV10 is usually too narrow, so it needn't be nearer the real one than the gap without.", "r²SCAN+U+rVV10 can choose the wrong magnetic order, or give one to a crystal that really has none."], "caution": "The crystal's structure or ground state is in some doubt; see the notes after the results.", "values": {"refractive_index_at_long_wavelengths": 1.8, "electronic_permittivity": 3.25, "refractive_index_at_589_nm": 1.85, "refractive_index_at_589_nm_by_polarisation": {"across c": 1.87, "along c": 1.82}, "birefringence_at_long_wavelengths": 0.043, "birefringence_at_589_nm": 0.05, "abbe_number": 25, "onset_of_direct_absorption_at_1_per_μm_eV": 4.8, "onset_above_band_gap_eV": 0.03, "onset_of_direct_absorption_at_10_per_μm_eV": 5.04, "direct_absorption_at_589_nm_per_μm": 0, "efficiency_of_an_ideal_solar_cell_0.5_μm_thick_by_direct_absorption_percent": 0.0}, "structure": {"cell": {"a": 6.863, "c": 13.882}, "sites": [["Rb", "2b", 0, 0, 0], ["Bi", "2c", "1/3", "2/3", 0.25], ["Mn", "2d", "2/3", "1/3", 0.25], ["Cl", "12i", 0.0189, 0.3829, 0.6419]], "relaxed_in": "r²SCAN+U+rVV10 (U = 1.7 eV on Mn)", "starting_structure": "a calculated one from the Alexandria database"}, "ground_state": {"method": "r²SCAN+U+rVV10", "program": "dft", "energy_above_hull_meV_per_atom": 23, "magnetic_order": "ferromagnetic", "kind_of_order_is_decided_in_this_method": false}, "notes_on_the_results": {"notes": ["Every transition is moved up by 0.71 eV, which makes the least direct gap 4.77 eV, as in HSE06. That is also its band gap.", "The transition across r²SCAN+U+rVV10's least direct gap, at Γ, is allowed: its Kane energy 2|p|²/m is 1.27 eV, as a mean over polarisations (1.9 across c and 0.00 along c). That is summed over the 2 transitions within about 0.03 eV of the lowest.", "Some polarisation reaches 1 per μm at 4.78 eV, and at 5.07 eV all of them do, a spread of 0.28 eV. By axis, it is first reached at 4.78 eV across c and 5.07 eV along c.", "Up to 12 eV, the mean ε₂, smoothed by 0.1 eV, has peaks of 5.6 at 5.6 eV, 5.2 at 6.8 eV and 2.2 at 8.8 eV.", "The remaining notes are on the crystal's structure and ground state.", "The magnetic order is undecided, since the lowest states are too close to rank with confidence.", "The gap depends on the order: in r²SCAN+U+rVV10 and on the same k-points, another state, with opposed spins and no net moment, has a gap that is 0.05 eV wider."]}, "run_times": {"this_property": ["HSE06 single point with band energies (18 atoms, 12 k-points, bands at 5 k-points, spin-polarised): 2.3 min on 16 vCPUs (Intel Xeon).", "r²SCAN+U+rVV10 single point with independent-particle optics (18 atoms, 75 k-points, 195 bands, k·p interpolation between the k-points, spin-polarised): 55 s on 16 vCPUs (Intel Xeon).", "r²SCAN+U+rVV10 single point with independent-particle optics (18 atoms, 75 k-points, 1 k-point for the optics, 57 empty bands, spin-polarised): 68 s on 16 vCPUs (Intel Xeon).", "Together these used 69 vCPU-minutes."]}}